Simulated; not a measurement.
{"formula": "SrMg3In", "space_group": "P2_1/m", "property": "optical response and colour of a metal", "method": {"name": "r²SCAN", "program": "dft", "known_error": "In our tests on 21 metals, its reflectance near 633 nm missed the measured one by 4 percentage points in the median, but by 19 to 28 in copper, TiN and AuAl₂, and in an earlier test by 38 in VN."}, "notes": ["The spectrum is that of independent particles, without local fields or spin–orbit coupling. The free electrons' damping isn't calculated, but taken as 0.1 eV. The transitions between bands are smeared by 0.1 eV, and their lifetimes, which would smooth peaks and dips, are left out.", "A reflectance is a flat surface's at normal incidence, and the colour is that of its mirror reflection in daylight. They and ε are means over polarisations. The film is free-standing and has that mean ε, and the sunlight is AM1.5G. The sphere is far smaller than the wavelength, and a value for a range is a mean over photon energy.", "The lowest plasmon is taken as the first energy at which ε₁ rises through zero with an ε₂ under 2, or under 5 if that zero is sharp. The strongest peak of energy loss can lie far higher. Over 8 eV ε₁ often grazes zero, so the plasmon can be many eV wide, and another zero could have counted. Its energy hasn't been tested against measurement."], "structure": {"cell": {"a": 7.782, "b": 4.713, "c": 8.125, "beta": 106.49}, "sites": [["Sr", "2e", 0.1944, 0.25, 0.1778], ["Mg", "2e", 0.0831, 0.25, 0.6369], ["Mg", "2e", 0.6642, 0.25, 0.477], ["Mg", "2e", 0.6731, 0.25, 0.1108], ["In", "2e", 0.4742, 0.25, 0.7443]], "relaxed_in": "r²SCAN", "starting_structure": "a calculated one from the Alexandria database"}, "values": {"unscreened_plasma_energy_of_free_electrons_eV": 3.63, "least_unscreened_plasma_energy_over_polarisations_eV": 3.0, "polarisation_of_plasmon_and_onset": "in the direction in which the crystal conducts best", "lowest_plasmon_eV": 10.3, "interband_onset_eV": null, "reflectance_percent": {"450 nm": 69, "550 nm": 66, "633 nm": 65, "650 nm": 64}, "permittivity_at_633_nm": {"ε1": -8.1, "ε2": 26}, "interband_ε2": {"0.5 eV": 68, "0.75 eV": 48, "1 eV": 35, "1.25 eV": 25, "1.5 eV": 20, "2 eV": 25, "3 eV": 8.3, "5 eV": 2.1}, "plasmonic_quality_−ε1/ε2_at_633_nm": 0.31, "colour_CIELAB": {"L*": 85, "a*": 0, "b*": -2, "C*": 2}, "sunlight_absorbed_by_an_opaque_piece_percent": 34, "daylight_through_a_10_nm_film_percent": 20, "width_of_hyperbolic_range_eV": 0.0, "absorption_of_a_small_sphere_in_water_um2_per_um3": {"400 to 700 nm": 15, "700 to 1350 nm": 5.7}, "mean_interband_ε2_from_800_to_2500_nm": 36}, "ground_state": {"method": "r²SCAN", "program": "dft", "energy_above_hull_meV_per_atom": 61, "magnetic_order": "none"}, "notes_on_the_results": {"notes": ["The free electrons' plasma energy is 3.63 eV (4.5 along b, 3.2 nearly perpendicular to the ab plane and 3.0 at 9° from a). The plasmon is given for light polarised in the direction in which the crystal conducts best. That polarisation's ε₁ first rises through zero at 1.41 eV, but with an ε₂ of 11 that is too damped to count as a plasmon. The lowest zero that is sharp, or has little loss, is the plasmon at 10.30 eV.", "Up to 8 eV, the mean ε₂ of the transitions between bands has a local peak of 27 at 1.9 eV. For light polarised in the direction in which the crystal conducts best, the ε₂ of the transitions between bands is already over 1 at 0.3 eV, the lowest energy that is looked at, so no onset is given. A clear window, in which it stays under 1 just above the plasmon, is looked for only where the plasmon lies under 5 eV.", "At 633 nm, depending on the polarisation, the reflectance runs from 61 to 69%, a contrast of 8 points.", "Between 0.5 and 5 eV, a small sphere of it in water absorbs with its most prominent peak at 1.42 eV, where its cross-section for each volume is 8.0 μm² per μm³ and ε is 0.51 + 11i for the polarisation that absorbs most. By 5 eV that cross-section has risen further, to 258. The sphere's plasmon needs ε₁ near −3.5 and a small ε₂.", "From 1.42 eV to 1.91 eV, ε₁ is negative for one polarisation and positive for another, and that is the widest of several such stretches. But to count as hyperbolic it has to be larger in size than ε₂ in both, and no such range is 0.05 eV wide. Within that stretch it comes nearest at 1.70 eV, where ε is −11 + 27i perpendicular to the bc plane and 9.5 + 23i along b."]}, "run_times": {"this_property": ["r²SCAN single point with independent-particle optics (10 atoms, 240 k-points, 120-point k-mesh for the optics, 142 bands, k·p interpolation between the k-points): 35 s on 16 vCPUs (AMD EPYC)."]}}